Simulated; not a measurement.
{"formula": "Cs2LiCaBr5", "space_group": "Cmc2_1", "property": "Bader charges", "method": {"name": "r²SCAN+rVV10, with Bader's analysis of the density", "program": "our DFT code", "known_error": "In our tests on over 100 crystals, our DFT code's and VASP's mean charges of an element differed by 0.01 e in the median, and by about 0.3 e at most, in perchlorates, where our DFT code's match a calculation with all the electrons."}, "notes": ["Sites are numbered by element in the order of the structure's list, and are given only where an element's atoms differ by 0.05 e or more.", "A Bader charge is not an oxidation state: in a salt it's usually smaller, and in an alloy it also counts how the atoms share the space.", "Our own script averages the atoms' charges, and gives any maximum of the density on a bond between two like atoms of a non-metal or metalloid to those atoms.", "The remaining notes are on the crystal's structure and ground state.", "The gap of a halide in r²SCAN+rVV10 is typically 25 to 35% too narrow, by our tests."], "structure": {"cell": {"a": 4.429, "b": 20.449, "c": 14.172}, "sites": [["Cs", "4a", 0, 0.1076, 0], ["Cs", "4a", 0, 0.1284, 0.3779], ["Li", "4a", 0, 0.4361, 0.2361], ["Ca", "4a", 0, 0.2079, 0.669], ["Br", "4a", 0, 0.0665, 0.6439], ["Br", "4a", 0, 0.2837, 0.0349], ["Br", "4a", 0, 0.3119, 0.3047], ["Br", "4a", 0, 0.3447, 0.6859], ["Br", "4a", 0, 0.4972, 0.383]], "relaxed_in": "r²SCAN+rVV10", "starting_structure": "a calculated one from the Alexandria database"}, "values": {"mean_charges_e": {"Cs": 0.84, "Li": 0.9, "Ca": 1.57, "Br": -0.83}, "charges_of_unlike_sites_e": {"Br1": -0.86, "Br2": -0.81, "Br3": -0.83, "Br4": -0.81, "Br5": -0.84}, "mean_basin_volumes_Å3": {"Cs": 38.3, "Li": 4.0, "Ca": 14.0, "Br": 44.2}}, "ground_state": {"method": "r²SCAN+rVV10", "program": "our DFT code", "energy_above_hull_meV_per_atom": 24, "magnetic_order": "none"}, "run_times": {"this_property": ["Our DFT code, r²SCAN+rVV10 single point with Bader charges (18 atoms, 81 k-points): 35 s on 16 vCPUs (Intel Xeon)."]}}